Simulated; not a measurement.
{"series": "A surface atom desorbs with its end groups (the earlier steps: 1 × F₂ on one cation; what leaves with it: F)", "what_changes": "the surface and its site", "about": "These values are gathered from the members' own records, and the series may have further members that aren't given here. A pair of members is compared in the methods that have both. The methods disagree on it if two put it in opposite orders, each by more than any stated margin, and it's otherwise too close to tell if one is within that margin. Signs are counted likewise. A percentage is null where the mean size is within the margin. Agreement between methods doesn't show that they're right.", "quantities": [{"quantity": "the largest rise on the whole way from the reactants to the products, any desorption included, in eV", "methods_and_checks": ["Plane-wave PAW DFT on slabs in the DFT code, with no zero-point terms. A learned potential proposed the structures, r²SCAN+rVV10 converged them, and any other method is a single point on those. This sort of step hasn't been checked against measurements. Where 17 saddles from the same search were set against experiments, mostly for small molecules on silicon and metals, r²SCAN+rVV10's energy from the gas was off by 0.38 eV on average (70% of their mean size), and too low in 16. RPBE has no dispersion term, so can put a state that dispersion binds, as it does a large adsorbed molecule, far too high. The methods' agreement is therefore also counted without it."], "members": [{"member": "bare GaP(110); Ga", "note": "Its own record lists a doubt.", "r²SCAN+rVV10": 3.13, "HSE06-D3(BJ)": 3.36, "rev-vdW-DF2": 2.64, "RPBE": 2.65}, {"member": "bare GaSb(110); Ga", "r²SCAN+rVV10": 1.88, "HSE06-D3(BJ)": 2.01, "rev-vdW-DF2": 1.26, "RPBE": 1.36}, {"member": "bare InAs(110); In", "note": "Its own record lists a doubt. Its path starts after some of the surface's atoms have changed their bonds, whose barrier wasn't calculated.", "r²SCAN+rVV10": 2.42, "HSE06-D3(BJ)": 2.6, "rev-vdW-DF2": 1.65, "RPBE": 1.47}, {"member": "bare InP(110); In", "r²SCAN+rVV10": 2.78, "HSE06-D3(BJ)": 2.98, "rev-vdW-DF2": 1.99, "RPBE": 1.88}], "agreement": {"margin": 0.03, "all methods but RPBE": {"on_each_member's_sign": {"agree": 4, "disagree": 0}, "on_each_pair's_order": {"agree": 6, "disagree": 0}}, "all methods": {"on_each_member's_sign": {"agree": 4, "disagree": 0}, "on_each_pair's_order": {"agree": 6, "disagree": 0}}, "HSE06-D3(BJ) against r²SCAN+rVV10": {"on_each_member's_sign": {"agree": 4, "disagree": 0}, "on_each_pair's_order": {"agree": 6, "disagree": 0}, "mean_difference": 0.185, "mean_absolute_difference_as_percent_of_the_mean_size": 7.2, "mean_absolute_difference_in_changes_between_members_as_percent_of_their_mean_size": 7.8}, "rev-vdW-DF2 against r²SCAN+rVV10": {"on_each_member's_sign": {"agree": 4, "disagree": 0}, "on_each_pair's_order": {"agree": 6, "disagree": 0}, "mean_difference": -0.667, "mean_absolute_difference_as_percent_of_the_mean_size": 26.2, "mean_absolute_difference_in_changes_between_members_as_percent_of_their_mean_size": 25.5}, "RPBE against r²SCAN+rVV10": {"on_each_member's_sign": {"agree": 4, "disagree": 0}, "on_each_pair's_order": {"agree": 6, "disagree": 0}, "mean_difference": -0.712, "mean_absolute_difference_as_percent_of_the_mean_size": 27.9, "mean_absolute_difference_in_changes_between_members_as_percent_of_their_mean_size": 43.6}}}, {"quantity": "the reaction energy, in eV", "methods_and_checks": ["Plane-wave PAW DFT on slabs in the DFT code, with no zero-point terms. A learned potential proposed the structures, r²SCAN+rVV10 converged them, and any other method is a single point on those. This sort of step hasn't been checked against measurements. Where 17 saddles from the same search were set against experiments, mostly for small molecules on silicon and metals, r²SCAN+rVV10's energy from the gas was off by 0.38 eV on average (70% of their mean size), and too low in 16. RPBE has no dispersion term, so can put a state that dispersion binds, as it does a large adsorbed molecule, far too high. The methods' agreement is therefore also counted without it."], "members": [{"member": "bare GaP(110); Ga", "note": "Its own record lists a doubt.", "r²SCAN+rVV10": 3.13, "HSE06-D3(BJ)": 3.22, "rev-vdW-DF2": 2.31, "RPBE": 1.86}, {"member": "bare GaSb(110); Ga", "r²SCAN+rVV10": 1.88, "HSE06-D3(BJ)": 2.01, "rev-vdW-DF2": 1.23, "RPBE": 0.85}, {"member": "bare InAs(110); In", "note": "Its own record lists a doubt. Its path starts after some of the surface's atoms have changed their bonds, whose barrier wasn't calculated.", "r²SCAN+rVV10": 2.42, "HSE06-D3(BJ)": 2.6, "rev-vdW-DF2": 1.65, "RPBE": 1.15}, {"member": "bare InP(110); In", "r²SCAN+rVV10": 2.78, "HSE06-D3(BJ)": 2.98, "rev-vdW-DF2": 1.99, "RPBE": 1.49}], "agreement": {"margin": 0.03, "all methods but RPBE": {"on_each_member's_sign": {"agree": 4, "disagree": 0}, "on_each_pair's_order": {"agree": 6, "disagree": 0}}, "all methods": {"on_each_member's_sign": {"agree": 4, "disagree": 0}, "on_each_pair's_order": {"agree": 6, "disagree": 0}}, "HSE06-D3(BJ) against r²SCAN+rVV10": {"on_each_member's_sign": {"agree": 4, "disagree": 0}, "on_each_pair's_order": {"agree": 6, "disagree": 0}, "mean_difference": 0.15, "mean_absolute_difference_as_percent_of_the_mean_size": 5.9, "mean_absolute_difference_in_changes_between_members_as_percent_of_their_mean_size": 9.2}, "rev-vdW-DF2 against r²SCAN+rVV10": {"on_each_member's_sign": {"agree": 4, "disagree": 0}, "on_each_pair's_order": {"agree": 6, "disagree": 0}, "mean_difference": -0.757, "mean_absolute_difference_as_percent_of_the_mean_size": 29.7, "mean_absolute_difference_in_changes_between_members_as_percent_of_their_mean_size": 12.9}, "RPBE against r²SCAN+rVV10": {"on_each_member's_sign": {"agree": 4, "disagree": 0}, "on_each_pair's_order": {"agree": 6, "disagree": 0}, "mean_difference": -1.21, "mean_absolute_difference_as_percent_of_the_mean_size": 47.6, "mean_absolute_difference_in_changes_between_members_as_percent_of_their_mean_size": 19.0}}}]}